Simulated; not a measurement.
{"material": "amorphous SiO₂/largely crystalline HfO₂ with an oxide layer of 50% P and 50% Tc", "family": "dipole layers between amorphous silica and largely crystalline hafnia", "design": {"dopant": "P", "codopant": "Tc", "share": 50}, "added_cations_1e14_per_cm2": {"P": 3.63, "Tc": 3.63}, "method": "Learned potentials made this structure. NEP89 quenched the two films, and PET-MAD relaxed them, and then, with every mass set to 25 u, melted the middle of the stack at 5000 K, held it at 3200 K for 4.5 ps, cooled it to 1400 K in 9 ps and then to 100 K, and relaxed it. r²SCAN at 500 eV (PAW, Γ point, dipole correction) then relaxed it for up to 12 steps, towards 0.12 eV/Å. Atoms tagged 0 stayed where the potentials put them, and those tagged 2 moved as one body. The undoped stacks' and crystalline oxides' values were calculated beforehand in the DFT code, with the same PAW files. A threshold shift is the vacuum step of a blank, which is the same stack with a layer of HfO₂, less this stack's. In trials with P alone, no chain of bonds joined the silica to the hafnia in 3 of 16 cells. The shift of such a cell is that of two separate faces with the oxide between them, and not of a bonded gate stack. In trials with Tc alone, no chain of bonds joined the silica to the hafnia in 8 of 11 cells. The shift of such a cell is that of two separate faces with the oxide between them, and not of a bonded gate stack.", "check_against_measurements": "This method missed its check: for six elements, differences between mean shifts were 0.32 V off, where 0.25 was allowed and predicting no change gives 0.44. That supports a large change's direction, and not its size. The other quantities are unchecked. No measured shift was compared for P. No measured shift was compared for Tc.", "limits": "There is no silicon channel, gate metal or fixed charge, and the layer was put at the interface by hand. The potentials have no explicit long-range electrostatics. PET-MAD's energies favour large dipoles more than r²SCAN's do, so it probably exaggerates differences between layers. The slab's free faces can set its gap. The melt's height is fixed by an assumed volume for each oxide, which the added thickness mostly repeats.", "note": "This is one small glass. Its step scatters from glass to glass by 0.6 to 1.2 V, depending on the layer, so only the mean of many is a prediction. A state's shares are as the DFT code divides it among the atoms, and another division would give other shares.", "zero_of_the_shifts": "The blank only adds HfO₂ to HfO₂, which should shift nothing, yet its vacuum step lies 0.26 ± 0.05 V from that of the stack with no layer, for an unknown cause. So the zero of these shifts is unsure by about that much, and those from the blank were mostly more negative than the measured ones.", "left_out_of_the_mean_because": "the gap was under 0.2 eV", "r2SCAN": {"vacuum_step_hafnia_less_silica_eV": 0.557, "slab_gap_eV": 0.019, "highest_filled_state_shares": {"O": 0.96, "Si": 0.0, "Hf": 0.04, "P": 0.0, "Tc": 0.0}, "lowest_empty_state_shares": {"O": 0.45, "Si": 0.01, "Hf": 0.01, "P": 0.0, "Tc": 0.53}, "threshold_shift_V": -2.176, "largest_force_left_eV_per_angstrom": 0.082, "dopants": {"P": {"effective_coordination_number": 3.85, "oxygen_bond_angstrom": 1.53, "share_of_its_oxygens_on_Si": 0.6, "share_of_its_oxygens_on_Hf": 0.07}, "Tc": {"effective_coordination_number": 4.03, "oxygen_bond_angstrom": 1.753, "share_of_its_oxygens_on_Si": 0.17, "share_of_its_oxygens_on_Hf": 0.56}}, "Si_O_Si_bridges": 42, "oxygens_on_one_Si": 13, "O_O_bonds": 0}, "structure_from_the_learned_potentials": {"cell_angstrom": [10.5, 10.5, 32.0], "elements": "O O O O O O Si Si O Si Si O Si Si O O O Si O O O O O Si O Si O O O O O O Si O O Si Si Si O Si O O O O Si O O O Si O O Si Si Si O Si O O O Si O Si O O O Si O O O Si O O O Hf O Hf O O Hf O O O O O Hf Hf O O O O O O Hf O Hf O O O O Hf O O O O O O Hf Hf Hf Hf O O Hf O O O Hf Hf O O O Hf O O O Hf Hf Hf O Hf O O O Hf Hf O O Hf O O O O O Hf P O O O Tc Tc O O Tc O O O P O O O O O O P O O O O O O P O O Tc O O", "tags": "01001011010111000000111110000110010111011001010100001110001000111111111121122112221212221211211211112221111212112222212221212222212112111211211111111111111111111111111111111111", "positions_angstrom": [[6.141, 8.973, 7.736], [10.221, 3.538, 12.343], [9.391, 1.949, 9.496], [10.166, 5.298, 6.69], [0.63, 7.727, 10.38], [6.963, 2.756, 8.849], [8.34, 3.205, 9.581], [1.485, 9.342, 15.587], [1.742, 6.793, 5.918], [4.49, 8.592, 10.839], [8.683, 5.002, 7.296], [8.83, 0.452, 11.567], [8.959, 4.486, 12.138], [3.662, 9.505, 13.588], [5.403, 3.307, 6.891], [3.148, 7.397, 8.095], [1.824, 9.548, 8.419], [3.17, 6.574, 6.69], [3.683, 3.306, 8.869], [4.172, 9.455, 9.486], [6.567, 6.15, 11.074], [8.099, 2.084, 13.603], [8.492, 8.0, 10.848], [3.584, 3.236, 10.494], [4.219, 7.048, 10.483], [0.199, 6.823, 6.44], [8.494, 9.266, 7.012], [4.538, 7.1, 5.962], [6.724, 8.22, 5.441], [3.555, 0.607, 13.471], [3.672, 3.009, 13.615], [7.877, 6.436, 7.075], [0.592, 8.653, 9.006], [2.023, 3.309, 10.986], [10.077, 9.801, 9.49], [9.029, 0.411, 9.958], [9.918, 7.464, 11.434], [6.227, 10.34, 14.25], [7.638, 0.006, 9.25], [7.145, 7.566, 11.656], [5.125, 9.175, 14.309], [3.407, 5.007, 6.942], [8.854, 4.558, 8.87], [9.604, 5.887, 11.721], [5.357, 8.448, 6.379], [7.966, 4.488, 13.498], [4.016, 9.436, 6.721], [5.888, 0.829, 13.026], [8.147, 7.855, 6.23], [7.968, 3.675, 6.611], [6.979, 1.038, 6.903], [7.304, 10.127, 7.724], [4.552, 1.801, 12.837], [5.156, 5.756, 10.351], [7.762, 9.952, 13.843], [4.506, 4.257, 7.857], [0.11, 7.644, 7.842], [5.345, 5.358, 8.771], [6.035, 8.711, 11.368], [3.329, 9.028, 8.17], [9.567, 7.525, 5.462], [6.842, 2.643, 7.239], [8.044, 3.679, 11.086], [10.027, 0.537, 13.938], [3.537, 8.949, 12.076], [8.642, 0.622, 13.135], [4.381, 4.533, 11.046], [2.526, 8.78, 14.484], [7.624, 7.356, 13.22], [1.301, 3.357, 12.425], [10.154, 8.18, 12.89], [1.497, 0.463, 15.234], [10.394, 3.6, 26.557], [0.526, 6.473, 19.49], [3.945, 7.448, 21.238], [10.392, 10.29, 25.032], [5.142, 9.172, 24.744], [6.948, 5.248, 22.901], [5.162, 0.586, 21.966], [5.142, 6.45, 24.545], [5.143, 3.92, 24.735], [6.89, 3.601, 26.555], [1.304, 0.189, 20.642], [8.642, 9.175, 24.739], [7.349, 9.246, 21.007], [6.892, 5.039, 25.025], [10.395, 6.406, 26.497], [10.39, 1.157, 26.509], [7.134, 0.779, 20.264], [1.641, 9.17, 24.74], [9.48, 6.645, 18.04], [3.849, 3.784, 18.279], [1.641, 7.698, 26.129], [0.901, 7.2, 21.346], [1.628, 1.15, 22.422], [8.643, 3.925, 24.743], [9.187, 5.835, 20.433], [1.669, 3.025, 22.096], [0.032, 8.556, 15.543], [5.188, 6.001, 22.171], [5.15, 1.199, 24.548], [8.642, 6.453, 24.542], [3.389, 8.846, 26.559], [7.753, 3.168, 20.123], [5.141, 4.82, 20.695], [0.19, 10.298, 22.938], [7.683, 6.434, 19.218], [1.642, 2.451, 26.134], [1.103, 10.482, 18.568], [5.142, 7.699, 26.132], [4.956, 2.116, 20.782], [3.171, 9.656, 19.309], [10.394, 5.037, 25.026], [3.393, 6.404, 26.501], [1.647, 6.447, 24.543], [10.39, 8.848, 26.556], [3.392, 10.284, 25.031], [9.23, 8.639, 17.552], [6.892, 6.407, 26.5], [6.893, 8.848, 26.558], [8.643, 1.205, 24.548], [1.605, 4.982, 22.105], [1.644, 3.918, 24.739], [9.353, 1.998, 21.955], [3.394, 3.598, 26.556], [3.393, 5.036, 25.026], [8.641, 7.703, 26.127], [5.144, 2.453, 26.13], [3.395, 1.156, 26.5], [0.108, 9.081, 21.375], [1.638, 1.198, 24.551], [7.771, 8.497, 18.917], [6.329, 2.288, 17.659], [6.892, 10.29, 25.033], [5.798, 3.428, 19.466], [6.834, 10.244, 22.758], [1.506, 4.94, 20.172], [8.643, 2.452, 26.134], [4.373, 2.233, 16.078], [10.254, 5.155, 22.899], [6.897, 1.158, 26.508], [0.284, 2.652, 15.317], [2.083, 1.789, 17.707], [8.623, 6.245, 22.388], [7.086, 3.237, 13.797], [5.311, 9.529, 20.748], [9.953, 10.445, 17.517], [5.907, 3.186, 12.894], [2.582, 3.37, 17.206], [8.725, 1.694, 20.426], [1.921, 4.603, 13.309], [5.194, 7.746, 18.637], [3.857, 8.107, 19.597], [1.952, 9.352, 17.108], [4.229, 1.946, 11.234], [2.804, 4.242, 15.587], [0.642, 1.496, 14.487], [0.282, 8.617, 19.192], [8.89, 8.207, 22.088], [9.142, 10.211, 20.57], [6.679, 3.185, 15.318], [3.359, 0.206, 22.787], [6.845, 7.086, 21.065], [5.841, 2.084, 16.261], [3.443, 5.234, 22.881], [4.242, 5.53, 13.991], [6.634, 5.033, 18.477], [10.028, 1.79, 19.3], [2.591, 7.101, 18.93], [1.315, 4.341, 17.701], [3.295, 4.43, 14.08], [8.102, 8.174, 15.828], [9.586, 6.109, 14.738], [9.098, 7.639, 14.42], [6.333, 0.703, 15.671], [1.373, 1.899, 13.156]]}, "structure_after_r2SCAN": {"cell_angstrom": [10.5, 10.5, 32.0], "elements": "O O O O O O Si Si O Si Si O Si Si O O O Si O O O O O Si O Si O O O O O O Si O O Si Si Si O Si O O O O Si O O O Si O O Si Si Si O Si O O O Si O Si O O O Si O O O Si O O O Hf O Hf O O Hf O O O O O Hf Hf O O O O O O Hf O Hf O O O O Hf O O O O O O Hf Hf Hf Hf O O Hf O O O Hf Hf O O O Hf O O O Hf Hf Hf O Hf O O O Hf Hf O O Hf O O O O O Hf P O O O Tc Tc O O Tc O O O P O O O O O O P O O O O O O P O O Tc O O", "tags": "01001011010111000000111110000110010111011001010100001110001000111111111121122112221212221211211211112221111212112222212221212222212112111211211111111111111111111111111111111111", "positions_angstrom": [[6.141, 8.973, 7.736], [10.294, 3.48, 12.31], [9.391, 1.949, 9.496], [10.166, 5.298, 6.69], [0.681, 7.714, 10.357], [6.963, 2.756, 8.849], [8.344, 3.203, 9.579], [1.618, 9.288, 15.492], [1.742, 6.793, 5.918], [4.555, 8.597, 10.813], [8.683, 5.002, 7.296], [8.875, 0.44, 11.554], [9.047, 4.446, 12.123], [3.779, 9.531, 13.547], [5.403, 3.307, 6.891], [3.148, 7.397, 8.095], [1.824, 9.548, 8.419], [3.17, 6.574, 6.69], [3.683, 3.306, 8.869], [4.172, 9.455, 9.486], [6.607, 6.124, 11.057], [8.206, 2.059, 13.606], [8.548, 7.932, 10.798], [3.64, 3.219, 10.497], [4.258, 7.05, 10.49], [0.199, 6.823, 6.44], [8.494, 9.266, 7.012], [4.538, 7.1, 5.962], [6.724, 8.22, 5.441], [3.726, 0.644, 13.533], [3.728, 3.046, 13.505], [7.877, 6.436, 7.075], [0.592, 8.653, 9.006], [2.09, 3.29, 10.99], [10.077, 9.801, 9.49], [9.035, 0.412, 9.951], [9.976, 7.426, 11.406], [6.317, 10.334, 14.161], [7.638, 0.006, 9.25], [7.2, 7.537, 11.619], [5.242, 9.149, 14.231], [3.407, 5.007, 6.942], [8.854, 4.558, 8.87], [9.684, 5.848, 11.701], [5.357, 8.448, 6.379], [8.069, 4.468, 13.489], [4.016, 9.436, 6.721], [6.012, 0.796, 12.903], [8.147, 7.855, 6.23], [7.968, 3.675, 6.611], [6.979, 1.038, 6.903], [7.304, 10.127, 7.724], [4.683, 1.827, 12.813], [5.183, 5.75, 10.356], [7.864, 9.924, 13.816], [4.506, 4.257, 7.857], [0.11, 7.644, 7.842], [5.345, 5.358, 8.771], [6.113, 8.693, 11.305], [3.329, 9.028, 8.17], [9.567, 7.525, 5.462], [6.842, 2.643, 7.239], [8.081, 3.666, 11.091], [10.133, 0.5, 13.9], [3.627, 9.052, 12.02], [8.742, 0.602, 13.125], [4.438, 4.515, 11.044], [2.619, 8.757, 14.347], [7.685, 7.359, 13.189], [1.38, 3.326, 12.437], [10.199, 8.18, 12.836], [1.609, 0.415, 15.186], [10.803, 3.525, 26.379], [0.833, 6.394, 19.344], [4.266, 7.443, 21.13], [10.802, 10.216, 24.853], [5.552, 9.098, 24.566], [7.339, 5.192, 22.734], [5.564, 0.553, 21.852], [5.551, 6.376, 24.367], [5.552, 3.846, 24.557], [7.3, 3.526, 26.376], [1.704, 0.09, 20.483], [9.052, 9.101, 24.56], [7.706, 9.203, 20.883], [7.302, 4.964, 24.847], [10.804, 6.332, 26.318], [10.8, 1.082, 26.33], [7.474, 0.775, 20.287], [2.051, 9.096, 24.562], [9.766, 6.631, 17.873], [4.144, 3.772, 18.235], [2.051, 7.624, 25.95], [1.23, 7.121, 21.185], [2.036, 1.078, 22.253], [9.053, 3.851, 24.564], [9.5, 5.779, 20.244], [2.097, 2.953, 21.91], [0.149, 8.537, 15.423], [5.573, 6.003, 22.059], [5.559, 1.125, 24.369], [9.052, 6.378, 24.364], [3.799, 8.772, 26.381], [8.104, 3.142, 20.102], [5.512, 4.837, 20.562], [0.58, 10.233, 22.774], [7.96, 6.388, 19.069], [2.052, 2.377, 25.955], [1.487, 10.422, 18.445], [5.551, 7.625, 25.953], [5.257, 2.108, 20.711], [3.594, 9.595, 19.066], [10.804, 4.962, 24.847], [3.802, 6.329, 26.322], [2.056, 6.373, 24.364], [10.8, 8.773, 26.377], [3.802, 10.21, 24.852], [9.563, 8.638, 17.532], [7.301, 6.332, 26.321], [7.302, 8.774, 26.379], [9.053, 1.13, 24.369], [2.0, 4.899, 21.933], [2.054, 3.844, 24.56], [9.809, 1.947, 21.862], [3.803, 3.523, 26.378], [3.803, 4.962, 24.848], [9.051, 7.628, 25.949], [5.553, 2.378, 25.951], [3.804, 1.081, 26.322], [0.461, 9.018, 21.23], [2.048, 1.124, 24.372], [8.074, 8.487, 18.809], [6.491, 2.161, 17.627], [7.302, 10.216, 24.854], [6.154, 3.386, 19.438], [7.224, 10.146, 22.654], [1.834, 4.867, 19.995], [9.052, 2.378, 25.956], [4.548, 2.302, 16.003], [10.648, 5.068, 22.722], [7.306, 1.083, 26.33], [0.407, 2.619, 15.26], [2.46, 1.697, 17.596], [9.019, 6.17, 22.216], [7.217, 3.217, 13.825], [5.677, 9.491, 20.626], [10.315, 10.437, 17.423], [6.002, 3.155, 12.967], [2.916, 3.31, 17.15], [9.104, 1.669, 20.364], [1.938, 4.585, 13.331], [5.588, 7.581, 18.574], [4.223, 8.036, 19.465], [2.19, 9.195, 16.962], [4.338, 1.94, 11.207], [3.042, 4.31, 15.545], [0.756, 1.45, 14.451], [0.597, 8.557, 19.054], [9.26, 8.141, 21.923], [9.515, 10.195, 20.424], [6.865, 3.187, 15.347], [3.757, 0.132, 22.63], [7.192, 7.049, 20.935], [6.004, 2.068, 16.23], [3.841, 5.177, 22.717], [4.275, 5.587, 13.784], [7.01, 4.914, 18.331], [10.374, 1.794, 19.211], [2.939, 7.046, 18.815], [1.601, 4.219, 17.63], [3.375, 4.467, 14.015], [8.247, 8.18, 15.804], [9.637, 6.108, 14.679], [9.162, 7.649, 14.383], [6.421, 0.708, 15.567], [1.477, 1.841, 13.111]]}, "run_times": ["melt and quench of 2 cells with the learned potential PET-MAD, 64 runs (176 atoms): 3,109 to 8,227 s each on 4 vCPUs (AMD EPYC, Intel Xeon).", "r²SCAN relaxation, 126 runs (176 atoms): 161 to 2,006 s each on 16 vCPUs (AMD EPYC, Intel Xeon).", "HSE06 single point, 3 runs (176 atoms): 823 to 1,023 s each on 16 vCPUs (AMD EPYC)."]}